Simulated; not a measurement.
{"formula": "LaPt9In2", "space_group": "R-3m", "property": "Bader charges", "method": {"name": "r²SCAN, with Bader's analysis of the density", "program": "our DFT code", "known_error": "In our tests on over 100 crystals, our DFT code's and VASP's mean charges of an element differed by 0.01 e in the median, and by about 0.3 e at most, in perchlorates, where our DFT code's match a calculation with all the electrons."}, "notes": ["A Bader charge is not an oxidation state: in a salt it's usually smaller, and in an alloy it also counts how the atoms share the space.", "Our own script averages the atoms' charges, and gives any maximum of the density on a bond between two like atoms of a non-metal or metalloid to those atoms.", "Electrons between the atoms, as in an electride, count as an atom's unless the density has a maximum there.", "The values leave out spin–orbit coupling."], "values": {"mean_charges_e": {"La": 1.78, "Pt": -0.4, "In": 0.89}, "mean_basin_volumes_Å3": {"La": 19.7, "Pt": 18.3, "In": 17.3}}, "structure": {"cell": {"a": 5.421, "c": 25.827}, "sites": [["La", "3a", 0, 0, 0], ["Pt", "3b", 0, 0, 0.5], ["Pt", "6c", 0, 0, 0.3333], ["Pt", "18h", 0.1641, 0.8359, 0.2474], ["In", "6c", 0, 0, 0.142]], "relaxed_in": "r²SCAN", "starting_structure": "a calculated one from the Alexandria database"}, "ground_state": {"method": "r²SCAN", "program": "our DFT code", "energy_above_hull_meV_per_atom": 105, "magnetic_order": "none"}, "run_times": {"this_property": ["Our DFT code, r²SCAN single point with Bader charges (12 atoms, 500 k-points): 70 s on 4 vCPUs (Intel Xeon)."]}}